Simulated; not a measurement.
{"formula": "CuScZrSe4", "space_group": "Imma", "property": "dielectric response", "method": {"name": "r²SCAN perturbation theory, at 0 K", "program": "dft", "known_error": "In our tests against measurements, in r²SCAN, electronic permittivities were typically 5% off (81 crystals)."}, "notes": ["HSE06, or a U, can also open a gap in a crystal that is really a metal, and an insulator's response then doesn't apply to it.", "The remaining notes are on the crystal's structure and ground state.", "r²SCAN puts Cu's and Ag's filled d levels too high, so such a compound's gap is typically 0.6 to 1.1 eV too narrow, and can close."], "caution": "Some of these results are doubtful; see the notes after them.", "structure": {"cell": {"a": 7.717, "b": 7.732, "c": 10.929}, "sites": [["Cu", "4e", 0, 0.25, 0.6205], ["Sc", "4a", 0, 0, 0], ["Zr", "4c", 0.25, 0.25, 0.25], ["Se", "8h", 0, 0.0046, 0.2488], ["Se", "8i", 0.2437, 0.25, 0.0044]], "relaxed_in": "r²SCAN", "starting_structure": "a calculated one from the Alexandria database"}, "values": {"static_permittivity": null, "electronic_permittivity": null, "ionic_permittivity": null, "refractive_index": null, "principal_refractive_indices": null, "birefringence": null, "reflectance_below_the_gap": null, "electronic_polarisability_Å3_per_formula_unit": null, "static_permittivity_tensor": null, "electronic_permittivity_tensor": null, "born_charges_e": null, "infrared_active_frequencies_cm-1": null, "permittivity_that_each_adds": null, "other_optical_frequencies_cm-1": null, "highest_polar_longitudinal_frequency_cm-1": null}, "ground_state": {"method": "r²SCAN", "program": "dft", "energy_above_hull_meV_per_atom": 0, "magnetic_order": "none"}, "notes_on_the_results": {"notes": ["No permittivity is given. In r²SCAN the crystal has no gap, so it screens a steady field completely.", "The crystal has no gap in r²SCAN, and a separate run found one of 0.42 eV in HSE06."]}}